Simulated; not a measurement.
{"material": "amorphous Y₀.₈B₀.₂O₁.₀₉N₀.₂₇ on GaN", "family": "amorphous insulators on GaN and silicon carbide", "design": {"channel": "GaN", "host": "Y", "guest": "B", "share": 0.2, "nitrogen": 0.2}, "what": "one periodic stack of amorphous Y₀.₈B₀.₂O₁.₀₉N₀.₂₇ and GaN(0001), with two interfaces", "formula": "Ga120Y37B9H18N134O57", "method": "Quenched from the melt with the learned potential PET-MAD, and partly relaxed in r²SCAN with the channel's inner planes held. The barriers use this stack's line-up, HSE06 edges for the channel, and dielectric-dependent PBE0 edges for the vibrating glass. The channel is two mirrored halves, whose backs are capped with hydrogen and face each other across a gap.", "check_against_measurements": {"summary": "Barriers for holes were compared with 18 photoemission values from three groups, mostly of simple oxides on GaN. A change of insulator within one group's values was 0.63 eV off, against 1.03 eV for predicting no change, but among the metal oxides alone it was hardly better than predicting no change. Barriers for electrons failed the same check (1.6 eV off, no better than no change), and oxynitrides, the interface's own dipole and the other properties are unchecked.", "properties": {"barrier for holes": {"bar": "missed, with an error in a change of 0.63 eV, where 0.5 was allowed and predicting no change gives 1.03", "least_change_taken_as_resolved": "0.65 eV"}}, "failed": {"barrier for electrons": "an error in a change of 1.63 eV, against a bar of 0.50 and 1.60 for predicting no change"}}, "known_limit": "Against 12 measured cases on GaN and SiC, ten of this method's conduction edges were within about 0.8 eV, as often high as low. MgO's was about 3 eV too low, and that of an oxide of Al and Ti 1.5 eV too high. So a change in the barrier for electrons between insulators was no better than predicting none.", "caveats": ["By our own rule, a cell is partly crystallised if its cations' strongest Bragg peak is over half a perfect crystal's. Glassy ones have 0.15 to 0.4 of it, and some lie between.", "The hybrid's gaps of these glasses can miss those of real films by about 2 eV either way. Silica's is 9.9 eV against a measured 8.9 (Afanas'ev and Stesmans, 2000), and MgO's barriers on GaN are 2.3 eV for holes and 0.1 for electrons, against a measured 1.2 and 2.8 (Supardan and colleagues, 2019)."], "quench_ps": 13.8, "partly_crystallised": false, "strongest_bragg_peak_of_the_cations": 0.422, "barriers_ev": {"electrons": 1.336, "holes": 0.143}, "r2scan_gap_at_one_k_point_ev": 1.892, "largest_force_left_ev_angstrom": 0.064, "structure_from_learned_potential": {"lattice_angstrom": [[9.567, 5.524, 0.0], [-9.567, 5.524, 0.0], [0.0, 0.0, 46.492]], "sites_fractional": [["Ga", 0.9932, 0.4915, 0.605], ["Ga", 0.1684, 0.8311, 0.6041], ["Ga", 0.9948, 0.004, 0.603], ["Ga", 0.1665, 0.3375, 0.5964], ["Ga", 0.3268, 0.6857, 0.6022], ["Ga", 0.3308, 0.1653, 0.606], ["Ga", 0.5078, 0.5078, 0.607], ["Ga", 0.6725, 0.8313, 0.6026], ["Ga", 0.4831, 0.9804, 0.602], ["Ga", 0.6542, 0.3258, 0.6031], ["Ga", 0.8548, 0.6753, 0.6064], ["Ga", 0.8218, 0.1637, 0.6023], ["N", 0.1522, 0.6598, 0.5886], ["N", 0.3284, 0.0019, 0.5894], ["N", 0.1679, 0.1701, 0.5903], ["N", 0.3333, 0.5111, 0.5923], ["N", 0.5057, 0.8296, 0.5877], ["N", 0.4905, 0.3346, 0.5904], ["N", 0.6785, 0.6673, 0.5906], ["N", 0.8298, 0.0018, 0.5885], ["N", 0.6512, 0.1568, 0.5891], ["N", 0.8286, 0.4945, 0.5912], ["N", 0.0084, 0.8445, 0.5891], ["N", 0.9948, 0.3287, 0.5892], ["Ga", 0.1641, 0.6657, 0.547], ["Ga", 0.3324, 0.0006, 0.5475], ["Ga", 0.1673, 0.165, 0.5473], ["Ga", 0.3365, 0.5037, 0.5478], ["Ga", 0.5019, 0.8336, 0.5465], ["Ga", 0.4984, 0.3335, 0.5484], ["Ga", 0.669, 0.6665, 0.5486], ["Ga", 0.8326, 0.9999, 0.5471], ["Ga", 0.6642, 0.1654, 0.5475], ["Ga", 0.8326, 0.5, 0.5487], ["Ga", 0.0006, 0.8339, 0.5477], ["Ga", 0.9977, 0.3332, 0.5468], ["N", 0.0, 0.5, 0.5339], ["N", 0.1667, 0.8333, 0.5339], ["N", 0.0, 0.0, 0.5339], ["N", 0.1667, 0.3333, 0.5339], ["N", 0.3333, 0.6667, 0.5339], ["N", 0.3333, 0.1667, 0.5339], ["N", 0.5, 0.5, 0.5339], ["N", 0.6667, 0.8333, 0.5339], ["N", 0.5, 0.0, 0.5339], ["N", 0.6667, 0.3333, 0.5339], ["N", 0.8333, 0.6667, 0.5339], ["N", 0.8333, 0.1667, 0.5339], ["Ga", 0.0, 0.5, 0.4918], ["Ga", 0.1667, 0.8333, 0.4918], ["Ga", 0.0, 0.0, 0.4918], ["Ga", 0.1667, 0.3333, 0.4918], ["Ga", 0.3333, 0.6667, 0.4918], ["Ga", 0.3333, 0.1667, 0.4918], ["Ga", 0.5, 0.5, 0.4918], ["Ga", 0.6667, 0.8333, 0.4918], ["Ga", 0.5, 0.0, 0.4918], ["Ga", 0.6667, 0.3333, 0.4918], ["Ga", 0.8333, 0.6667, 0.4918], ["Ga", 0.8333, 0.1667, 0.4918], ["N", 0.1667, 0.6667, 0.478], ["N", 0.3333, 1.0, 0.478], ["N", 0.1667, 0.1667, 0.478], ["N", 0.3333, 0.5, 0.478], ["N", 0.5, 0.8333, 0.478], ["N", 0.5, 0.3333, 0.478], ["N", 0.6667, 0.6667, 0.478], ["N", 0.8333, 1.0, 0.478], ["N", 0.6667, 0.1667, 0.478], ["N", 0.8333, 0.5, 0.478], ["N", 0.0, 0.8333, 0.478], ["N", 1.0, 0.3333, 0.478], ["Ga", 0.1667, 0.6667, 0.4359], ["Ga", 0.3333, 1.0, 0.4359], ["Ga", 0.1667, 0.1667, 0.4359], ["Ga", 0.3333, 0.5, 0.4359], ["Ga", 0.5, 0.8333, 0.4359], ["Ga", 0.5, 0.3333, 0.4359], ["Ga", 0.6667, 0.6667, 0.4359], ["Ga", 0.8333, 1.0, 0.4359], ["Ga", 0.6667, 0.1667, 0.4359], ["Ga", 0.8333, 0.5, 0.4359], ["Ga", 0.0, 0.8333, 0.4359], ["Ga", 1.0, 0.3333, 0.4359], ["N", 0.0, 0.5, 0.4221], ["N", 0.1667, 0.8333, 0.4221], ["N", 0.0, 0.0, 0.4221], ["N", 0.1667, 0.3333, 0.4221], ["N", 0.3333, 0.6667, 0.4221], ["N", 0.3333, 0.1667, 0.4221], ["N", 0.5, 0.5, 0.4221], ["N", 0.6667, 0.8333, 0.4221], ["N", 0.5, 0.0, 0.4221], ["N", 0.6667, 0.3333, 0.4221], ["N", 0.8333, 0.6667, 0.4221], ["N", 0.8333, 0.1667, 0.4221], ["Ga", 0.0, 0.5, 0.38], ["Ga", 0.1667, 0.8333, 0.38], ["Ga", 0.0, 0.0, 0.38], ["Ga", 0.1667, 0.3333, 0.38], ["Ga", 0.3333, 0.6667, 0.38], ["Ga", 0.3333, 0.1667, 0.38], ["Ga", 0.5, 0.5, 0.38], ["Ga", 0.6667, 0.8333, 0.38], ["Ga", 0.5, 0.0, 0.38], ["Ga", 0.6667, 0.3333, 0.38], ["Ga", 0.8333, 0.6667, 0.38], ["Ga", 0.8333, 0.1667, 0.38], ["N", 0.1667, 0.6667, 0.3663], ["N", 0.3333, 1.0, 0.3663], ["N", 0.1667, 0.1667, 0.3663], ["N", 0.3333, 0.5, 0.3663], ["N", 0.5, 0.8333, 0.3663], ["N", 0.5, 0.3333, 0.3663], ["N", 0.6667, 0.6667, 0.3663], ["N", 0.8333, 1.0, 0.3663], ["N", 0.6667, 0.1667, 0.3663], ["N", 0.8333, 0.5, 0.3663], ["N", 0.0, 0.8333, 0.3663], ["N", 1.0, 0.3333, 0.3663], ["H", 0.3333, 1.0, 0.3443], ["H", 0.1667, 0.1667, 0.3443], ["H", 0.3333, 0.5, 0.3443], ["H", 0.5, 0.8333, 0.3443], ["H", 0.6667, 0.6667, 0.3443], ["H", 0.6667, 0.1667, 0.3443], ["H", 0.8333, 0.5, 0.3443], ["H", 0.0, 0.8333, 0.3443], ["H", 1.0, 0.3333, 0.3443], ["Ga", 0.0043, 0.4974, 0.9976], ["Ga", 0.1688, 0.8346, 0.0079], ["Ga", 0.008, 0.0123, 0.9993], ["Ga", 0.1764, 0.341, 0.9974], ["Ga", 0.3445, 0.6747, 0.9982], ["Ga", 0.3448, 0.1779, 0.9975], ["Ga", 0.503, 0.5021, 0.9992], ["Ga", 0.6754, 0.8342, 0.0002], ["Ga", 0.4996, 0.0019, 0.0008], ["Ga", 0.6691, 0.3345, 0.0044], ["Ga", 0.8375, 0.6655, 0.998], ["Ga", 0.8266, 0.1625, 0.0022], ["N", 0.1701, 0.6666, 0.013], ["N", 0.3334, 0.0052, 0.0142], ["N", 0.1767, 0.1747, 0.0126], ["N", 0.3369, 0.5055, 0.0133], ["N", 0.5087, 0.8385, 0.0138], ["N", 0.5035, 0.3394, 0.0152], ["N", 0.6738, 0.6665, 0.0139], ["N", 0.8382, 0.0006, 0.0145], ["N", 0.6638, 0.1656, 0.016], ["N", 0.8421, 0.5032, 0.0135], ["N", 0.0017, 0.8382, 0.0127], ["N", 0.0027, 0.3312, 0.0124], ["Ga", 0.1672, 0.6641, 0.0561], ["Ga", 0.3354, 0.0032, 0.0566], ["Ga", 0.1687, 0.1685, 0.0549], ["Ga", 0.3338, 0.5003, 0.0552], ["Ga", 0.5013, 0.8336, 0.0556], ["Ga", 0.4995, 0.3345, 0.0563], ["Ga", 0.6671, 0.666, 0.0555], ["Ga", 0.8335, 0.9993, 0.0561], ["Ga", 0.6664, 0.1661, 0.0571], ["Ga", 0.8356, 0.5015, 0.0556], ["Ga", 0.9977, 0.8339, 0.0561], ["Ga", 0.0012, 0.3332, 0.055], ["N", 0.0, 0.5, 0.0696], ["N", 0.1667, 0.8333, 0.0696], ["N", 0.0, 0.0, 0.0696], ["N", 0.1667, 0.3333, 0.0696], ["N", 0.3333, 0.6667, 0.0696], ["N", 0.3333, 0.1667, 0.0696], ["N", 0.5, 0.5, 0.0696], ["N", 0.6667, 0.8333, 0.0696], ["N", 0.5, 0.0, 0.0696], ["N", 0.6667, 0.3333, 0.0696], ["N", 0.8333, 0.6667, 0.0696], ["N", 0.8333, 0.1667, 0.0696], ["Ga", 0.0, 0.5, 0.1117], ["Ga", 0.1667, 0.8333, 0.1117], ["Ga", 0.0, 0.0, 0.1117], ["Ga", 0.1667, 0.3333, 0.1117], ["Ga", 0.3333, 0.6667, 0.1117], ["Ga", 0.3333, 0.1667, 0.1117], ["Ga", 0.5, 0.5, 0.1117], ["Ga", 0.6667, 0.8333, 0.1117], ["Ga", 0.5, 0.0, 0.1117], ["Ga", 0.6667, 0.3333, 0.1117], ["Ga", 0.8333, 0.6667, 0.1117], ["Ga", 0.8333, 0.1667, 0.1117], ["N", 0.1667, 0.6667, 0.1255], ["N", 0.3333, 1.0, 0.1255], ["N", 0.1667, 0.1667, 0.1255], ["N", 0.3333, 0.5, 0.1255], ["N", 0.5, 0.8333, 0.1255], ["N", 0.5, 0.3333, 0.1255], ["N", 0.6667, 0.6667, 0.1255], ["N", 0.8333, 1.0, 0.1255], ["N", 0.6667, 0.1667, 0.1255], ["N", 0.8333, 0.5, 0.1255], ["N", 0.0, 0.8333, 0.1255], ["N", 1.0, 0.3333, 0.1255], ["Ga", 0.1667, 0.6667, 0.1676], ["Ga", 0.3333, 1.0, 0.1676], ["Ga", 0.1667, 0.1667, 0.1676], ["Ga", 0.3333, 0.5, 0.1676], ["Ga", 0.5, 0.8333, 0.1676], ["Ga", 0.5, 0.3333, 0.1676], ["Ga", 0.6667, 0.6667, 0.1676], ["Ga", 0.8333, 1.0, 0.1676], ["Ga", 0.6667, 0.1667, 0.1676], ["Ga", 0.8333, 0.5, 0.1676], ["Ga", 0.0, 0.8333, 0.1676], ["Ga", 1.0, 0.3333, 0.1676], ["N", 0.0, 0.5, 0.1814], ["N", 0.1667, 0.8333, 0.1814], ["N", 0.0, 0.0, 0.1814], ["N", 0.1667, 0.3333, 0.1814], ["N", 0.3333, 0.6667, 0.1814], ["N", 0.3333, 0.1667, 0.1814], ["N", 0.5, 0.5, 0.1814], ["N", 0.6667, 0.8333, 0.1814], ["N", 0.5, 0.0, 0.1814], ["N", 0.6667, 0.3333, 0.1814], ["N", 0.8333, 0.6667, 0.1814], ["N", 0.8333, 0.1667, 0.1814], ["Ga", 0.0, 0.5, 0.2235], ["Ga", 0.1667, 0.8333, 0.2235], ["Ga", 0.0, 0.0, 0.2235], ["Ga", 0.1667, 0.3333, 0.2235], ["Ga", 0.3333, 0.6667, 0.2235], ["Ga", 0.3333, 0.1667, 0.2235], ["Ga", 0.5, 0.5, 0.2235], ["Ga", 0.6667, 0.8333, 0.2235], ["Ga", 0.5, 0.0, 0.2235], ["Ga", 0.6667, 0.3333, 0.2235], ["Ga", 0.8333, 0.6667, 0.2235], ["Ga", 0.8333, 0.1667, 0.2235], ["N", 0.1667, 0.6667, 0.2372], ["N", 0.3333, 1.0, 0.2372], ["N", 0.1667, 0.1667, 0.2372], ["N", 0.3333, 0.5, 0.2372], ["N", 0.5, 0.8333, 0.2372], ["N", 0.5, 0.3333, 0.2372], ["N", 0.6667, 0.6667, 0.2372], ["N", 0.8333, 1.0, 0.2372], ["N", 0.6667, 0.1667, 0.2372], ["N", 0.8333, 0.5, 0.2372], ["N", 0.0, 0.8333, 0.2372], ["N", 1.0, 0.3333, 0.2372], ["H", 0.3333, 1.0, 0.2592], ["H", 0.1667, 0.1667, 0.2592], ["H", 0.3333, 0.5, 0.2592], ["H", 0.5, 0.8333, 0.2592], ["H", 0.6667, 0.6667, 0.2592], ["H", 0.6667, 0.1667, 0.2592], ["H", 0.8333, 0.5, 0.2592], ["H", 0.0, 0.8333, 0.2592], ["H", 1.0, 0.3333, 0.2592], ["N", 0.5201, 0.5327, 0.6469], ["Y", 0.4861, 0.3425, 0.6716], ["N", 0.8292, 0.0191, 0.9091], ["O", 0.8547, 0.3169, 0.9052], ["O", 0.5769, 0.3601, 0.9229], ["O", 0.1158, 0.39, 0.742], ["O", 0.2314, 0.08, 0.8509], ["O", 0.1013, 0.1906, 0.6943], ["N", 0.8664, 0.8882, 0.7002], ["O", 0.7969, 0.1767, 0.6406], ["O", 0.2127, 0.695, 0.7399], ["N", 0.677, 0.8038, 0.9582], ["O", 0.209, 0.895, 0.6922], ["Y", 0.9716, 0.2104, 0.9387], ["Y", 0.4418, 0.8968, 0.8733], ["Y", 0.8961, 0.8575, 0.9335], ["O", 0.0852, 0.8761, 0.9073], ["O", 0.0305, 0.952, 0.8078], ["Y", 0.5352, 0.482, 0.7961], ["O", 0.9664, 0.5063, 0.7002], ["O", 0.1861, 0.353, 0.9568], ["Y", 0.2097, 0.5958, 0.9287], ["O", 0.0094, 0.4849, 0.9577], ["O", 0.9424, 0.7177, 0.8465], ["Y", 0.7181, 0.7344, 0.744], ["Y", 0.7197, 0.3049, 0.8002], ["Y", 0.4187, 0.0048, 0.6711], ["Y", 0.1394, 0.5467, 0.7731], ["Y", 0.1011, 0.675, 0.6691], ["N", 0.5059, 0.5288, 0.958], ["O", 0.5244, 0.1874, 0.697], ["Y", 0.8939, 0.1889, 0.8708], ["B", 0.1679, 0.3862, 0.885], ["O", 0.5096, 0.5617, 0.8384], ["B", 0.2222, 0.7434, 0.8177], ["O", 0.6765, 0.832, 0.6431], ["O", 0.0915, 0.3931, 0.8606], ["Y", 0.8454, 0.9783, 0.7973], ["O", 0.4983, 0.2603, 0.7923], ["Y", 0.791, 0.3421, 0.6699], ["N", 0.2933, 0.5008, 0.8946], ["Y", 0.7071, 0.6166, 0.8577], ["O", 0.0309, 0.6319, 0.9045], ["B", 0.35, 0.1209, 0.8663], ["O", 0.7616, 0.4933, 0.8835], ["N", 0.9455, 0.7219, 0.6445], ["Y", 0.1635, 0.2211, 0.7395], ["Y", 0.1029, 0.0164, 0.6726], ["O", 0.0102, 0.0374, 0.9599], ["Y", 0.1789, 0.8724, 0.7437], ["O", 0.3566, 0.6375, 0.7903], ["Y", 0.2643, 0.1342, 0.8032], ["Y", 0.4598, 0.6921, 0.661], ["O", 0.6915, 0.0691, 0.7914], ["Y", 0.9205, 0.701, 0.7979], ["O", 0.2845, 0.3427, 0.8043], ["O", 0.9174, 0.4973, 0.7804], ["O", 0.7902, 0.294, 0.8465], ["O", 0.6618, 0.3321, 0.965], ["B", 0.587, 0.6653, 0.9562], ["Y", 0.8003, 0.0278, 0.6685], ["O", 0.7968, 0.8073, 0.8862], ["O", 0.3109, 0.1322, 0.6469], ["Y", 0.4169, 0.7606, 0.7231], ["Y", 0.3486, 0.0245, 0.9292], ["O", 0.5433, 0.0621, 0.9065], ["B", 0.8999, 0.9757, 0.7229], ["O", 0.9391, 0.735, 0.7485], ["O", 0.7436, 0.7522, 0.7924], ["O", 0.0028, 0.4727, 0.6444], ["O", 0.7104, 0.4882, 0.6904], ["Y", 0.0838, 0.3923, 0.697], ["N", 0.3943, 0.2171, 0.9579], ["Y", 0.4785, 0.2236, 0.7423], ["O", 0.603, 0.8514, 0.8875], ["Y", 0.8334, 0.4826, 0.9325], ["O", 0.8634, 0.671, 0.9581], ["O", 0.5997, 0.8469, 0.7526], ["N", 0.908, 0.0399, 0.7478], ["O", 0.7848, 0.1282, 0.9638], ["Y", 0.6294, 0.2632, 0.8843], ["B", 0.4617, 0.5022, 0.7144], ["Y", 0.9529, 0.517, 0.8612], ["O", 0.2614, 0.6066, 0.6845], ["O", 0.4567, 0.1044, 0.8544], ["B", 0.1279, 0.7766, 0.9044], ["O", 0.7227, 0.5025, 0.8184], ["B", 0.5408, 0.3006, 0.9501], ["O", 0.3569, 0.7024, 0.9598], ["Y", 0.4756, 0.8793, 0.7869], ["O", 0.9764, 0.0344, 0.6411], ["N", 0.2503, 0.093, 0.7555], ["Y", 0.622, 0.9634, 0.9378], ["Y", 0.8284, 0.5024, 0.7358], ["O", 0.8327, 0.2021, 0.6991], ["O", 0.1331, 0.6082, 0.8267], ["O", 0.8811, 0.0272, 0.843], ["Y", 0.3499, 0.3606, 0.9261], ["O", 0.6155, 0.2941, 0.6416], ["N", 0.3904, 0.3638, 0.7178], ["Y", 0.3015, 0.5179, 0.8334], ["O", 0.103, 0.2528, 0.8976], ["O", 0.4461, 0.9735, 0.7469], ["B", 0.7421, 0.8964, 0.8928], ["O", 0.3694, 0.1799, 0.8931], ["Y", 0.7025, 0.0872, 0.7386], ["Y", 0.7504, 0.6796, 0.6687], ["O", 0.6439, 0.5139, 0.754], ["N", 0.5342, 0.6393, 0.7076], ["O", 0.7027, 0.2761, 0.7508], ["N", 0.341, 0.8245, 0.6338], ["O", 0.1904, 0.7963, 0.7938], ["N", 0.2712, 0.8142, 0.9044], ["Y", 0.0094, 0.9347, 0.8571], ["O", 0.4695, 0.9946, 0.9622], ["O", 0.3531, 0.8177, 0.8304], ["O", 0.5432, 0.9095, 0.688]]}, "structure_after_r2scan": {"lattice_angstrom": [[9.567, 5.524, 0.0], [-9.567, 5.524, 0.0], [0.0, 0.0, 46.492]], "sites_fractional": [["Ga", 0.9919, 0.4885, 0.6047], ["Ga", 0.1716, 0.8277, 0.6051], ["Ga", 0.9952, 0.0014, 0.6041], ["Ga", 0.1661, 0.3351, 0.5972], ["Ga", 0.3254, 0.6832, 0.6022], ["Ga", 0.3308, 0.1619, 0.6062], ["Ga", 0.508, 0.5033, 0.6073], ["Ga", 0.6716, 0.8269, 0.6028], ["Ga", 0.4868, 0.9825, 0.6012], ["Ga", 0.6554, 0.3255, 0.6033], ["Ga", 0.8553, 0.6722, 0.607], ["Ga", 0.8217, 0.1604, 0.6028], ["N", 0.1511, 0.6564, 0.5882], ["N", 0.3296, 0.9995, 0.5894], ["N", 0.1677, 0.1675, 0.5907], ["N", 0.3335, 0.509, 0.5925], ["N", 0.5054, 0.8283, 0.588], ["N", 0.4904, 0.3309, 0.5904], ["N", 0.6779, 0.6639, 0.5906], ["N", 0.8299, 0.9985, 0.5891], ["N", 0.654, 0.1576, 0.589], ["N", 0.8285, 0.4929, 0.5908], ["N", 0.01, 0.8424, 0.59], ["N", 0.9941, 0.3252, 0.5893], ["Ga", 0.1638, 0.6655, 0.5471], ["Ga", 0.3322, 0.0002, 0.5476], ["Ga", 0.1671, 0.1647, 0.5477], ["Ga", 0.3362, 0.5035, 0.5482], ["Ga", 0.502, 0.8333, 0.5466], ["Ga", 0.4983, 0.333, 0.5486], ["Ga", 0.6692, 0.6659, 0.5487], ["Ga", 0.8327, 0.9996, 0.5476], ["Ga", 0.6647, 0.1658, 0.5475], ["Ga", 0.8326, 0.4999, 0.5487], ["Ga", 0.001, 0.834, 0.5484], ["Ga", 0.9977, 0.3329, 0.5471], ["N", 0.0, 0.5, 0.5339], ["N", 0.1667, 0.8333, 0.5339], ["N", 0.0, 0.0, 0.5339], ["N", 0.1667, 0.3333, 0.5339], ["N", 0.3333, 0.6667, 0.5339], ["N", 0.3333, 0.1667, 0.5339], ["N", 0.5, 0.5, 0.5339], ["N", 0.6667, 0.8333, 0.5339], ["N", 0.5, 0.0, 0.5339], ["N", 0.6667, 0.3333, 0.5339], ["N", 0.8333, 0.6667, 0.5339], ["N", 0.8333, 0.1667, 0.5339], ["Ga", 0.0, 0.5, 0.4918], ["Ga", 0.1667, 0.8333, 0.4918], ["Ga", 0.0, 0.0, 0.4918], ["Ga", 0.1667, 0.3333, 0.4918], ["Ga", 0.3333, 0.6667, 0.4918], ["Ga", 0.3333, 0.1667, 0.4918], ["Ga", 0.5, 0.5, 0.4918], ["Ga", 0.6667, 0.8333, 0.4918], ["Ga", 0.5, 0.0, 0.4918], ["Ga", 0.6667, 0.3333, 0.4918], ["Ga", 0.8333, 0.6667, 0.4918], ["Ga", 0.8333, 0.1667, 0.4918], ["N", 0.1667, 0.6667, 0.478], ["N", 0.3333, 1.0, 0.478], ["N", 0.1667, 0.1667, 0.478], ["N", 0.3333, 0.5, 0.478], ["N", 0.5, 0.8333, 0.478], ["N", 0.5, 0.3333, 0.478], ["N", 0.6667, 0.6667, 0.478], ["N", 0.8333, 1.0, 0.478], ["N", 0.6667, 0.1667, 0.478], ["N", 0.8333, 0.5, 0.478], ["N", 0.0, 0.8333, 0.478], ["N", 1.0, 0.3333, 0.478], ["Ga", 0.1667, 0.6667, 0.4359], ["Ga", 0.3333, 1.0, 0.4359], ["Ga", 0.1667, 0.1667, 0.4359], ["Ga", 0.3333, 0.5, 0.4359], ["Ga", 0.5, 0.8333, 0.4359], ["Ga", 0.5, 0.3333, 0.4359], ["Ga", 0.6667, 0.6667, 0.4359], ["Ga", 0.8333, 1.0, 0.4359], ["Ga", 0.6667, 0.1667, 0.4359], ["Ga", 0.8333, 0.5, 0.4359], ["Ga", 0.0, 0.8333, 0.4359], ["Ga", 1.0, 0.3333, 0.4359], ["N", 0.0, 0.5, 0.4221], ["N", 0.1667, 0.8333, 0.4221], ["N", 0.0, 0.0, 0.4221], ["N", 0.1667, 0.3333, 0.4221], ["N", 0.3333, 0.6667, 0.4221], ["N", 0.3333, 0.1667, 0.4221], ["N", 0.5, 0.5, 0.4221], ["N", 0.6667, 0.8333, 0.4221], ["N", 0.5, 0.0, 0.4221], ["N", 0.6667, 0.3333, 0.4221], ["N", 0.8333, 0.6667, 0.4221], ["N", 0.8333, 0.1667, 0.4221], ["Ga", 0.0, 0.5, 0.38], ["Ga", 0.1667, 0.8333, 0.38], ["Ga", 0.0, 0.0, 0.38], ["Ga", 0.1667, 0.3333, 0.38], ["Ga", 0.3333, 0.6667, 0.38], ["Ga", 0.3333, 0.1667, 0.38], ["Ga", 0.5, 0.5, 0.38], ["Ga", 0.6667, 0.8333, 0.38], ["Ga", 0.5, 0.0, 0.38], ["Ga", 0.6667, 0.3333, 0.38], ["Ga", 0.8333, 0.6667, 0.38], ["Ga", 0.8333, 0.1667, 0.38], ["N", 0.1667, 0.6667, 0.3663], ["N", 0.3333, 1.0, 0.3663], ["N", 0.1667, 0.1667, 0.3663], ["N", 0.3333, 0.5, 0.3663], ["N", 0.5, 0.8333, 0.3663], ["N", 0.5, 0.3333, 0.3663], ["N", 0.6667, 0.6667, 0.3663], ["N", 0.8333, 1.0, 0.3663], ["N", 0.6667, 0.1667, 0.3663], ["N", 0.8333, 0.5, 0.3663], ["N", 0.0, 0.8333, 0.3663], ["N", 1.0, 0.3333, 0.3663], ["H", 0.3333, 1.0, 0.3443], ["H", 0.1667, 0.1667, 0.3443], ["H", 0.3333, 0.5, 0.3443], ["H", 0.5, 0.8333, 0.3443], ["H", 0.6667, 0.6667, 0.3443], ["H", 0.6667, 0.1667, 0.3443], ["H", 0.8333, 0.5, 0.3443], ["H", 0.0, 0.8333, 0.3443], ["H", 1.0, 0.3333, 0.3443], ["Ga", 0.0024, 0.4968, 0.9974], ["Ga", 0.1679, 0.8341, 0.0076], ["Ga", 0.0058, 0.0102, 0.9991], ["Ga", 0.1741, 0.3395, 0.9976], ["Ga", 0.3414, 0.6734, 0.9981], ["Ga", 0.3441, 0.1783, 0.9977], ["Ga", 0.5018, 0.5024, 0.9992], ["Ga", 0.673, 0.8335, 0.9997], ["Ga", 0.4983, 0.0013, 0.0004], ["Ga", 0.6677, 0.3347, 0.0044], ["Ga", 0.8361, 0.665, 0.9978], ["Ga", 0.8243, 0.1613, 0.0018], ["N", 0.1682, 0.6658, 0.0131], ["N", 0.3328, 0.0049, 0.0141], ["N", 0.1747, 0.1732, 0.0126], ["N", 0.3354, 0.5046, 0.0133], ["N", 0.5066, 0.8376, 0.0137], ["N", 0.5028, 0.3402, 0.0154], ["N", 0.6724, 0.6666, 0.0138], ["N", 0.8362, 0.9995, 0.0144], ["N", 0.6623, 0.1654, 0.0158], ["N", 0.841, 0.5031, 0.0135], ["N", 0.0006, 0.8372, 0.0127], ["N", 0.0005, 0.3301, 0.0124], ["Ga", 0.1669, 0.664, 0.0559], ["Ga", 0.3353, 0.0032, 0.0564], ["Ga", 0.1684, 0.1683, 0.0548], ["Ga", 0.3335, 0.5002, 0.0551], ["Ga", 0.5011, 0.8336, 0.0554], ["Ga", 0.4994, 0.3347, 0.0563], ["Ga", 0.667, 0.6661, 0.0554], ["Ga", 0.8332, 0.9992, 0.0559], ["Ga", 0.6661, 0.166, 0.0569], ["Ga", 0.8355, 0.5016, 0.0555], ["Ga", 0.9975, 0.8338, 0.0559], ["Ga", 0.0008, 0.333, 0.0549], ["N", 0.0, 0.5, 0.0696], ["N", 0.1667, 0.8333, 0.0696], ["N", 0.0, 0.0, 0.0696], ["N", 0.1667, 0.3333, 0.0696], ["N", 0.3333, 0.6667, 0.0696], ["N", 0.3333, 0.1667, 0.0696], ["N", 0.5, 0.5, 0.0696], ["N", 0.6667, 0.8333, 0.0696], ["N", 0.5, 0.0, 0.0696], ["N", 0.6667, 0.3333, 0.0696], ["N", 0.8333, 0.6667, 0.0696], ["N", 0.8333, 0.1667, 0.0696], ["Ga", 0.0, 0.5, 0.1117], ["Ga", 0.1667, 0.8333, 0.1117], ["Ga", 0.0, 0.0, 0.1117], ["Ga", 0.1667, 0.3333, 0.1117], ["Ga", 0.3333, 0.6667, 0.1117], ["Ga", 0.3333, 0.1667, 0.1117], ["Ga", 0.5, 0.5, 0.1117], ["Ga", 0.6667, 0.8333, 0.1117], ["Ga", 0.5, 0.0, 0.1117], ["Ga", 0.6667, 0.3333, 0.1117], ["Ga", 0.8333, 0.6667, 0.1117], ["Ga", 0.8333, 0.1667, 0.1117], ["N", 0.1667, 0.6667, 0.1255], ["N", 0.3333, 1.0, 0.1255], ["N", 0.1667, 0.1667, 0.1255], ["N", 0.3333, 0.5, 0.1255], ["N", 0.5, 0.8333, 0.1255], ["N", 0.5, 0.3333, 0.1255], ["N", 0.6667, 0.6667, 0.1255], ["N", 0.8333, 1.0, 0.1255], ["N", 0.6667, 0.1667, 0.1255], ["N", 0.8333, 0.5, 0.1255], ["N", 0.0, 0.8333, 0.1255], ["N", 1.0, 0.3333, 0.1255], ["Ga", 0.1667, 0.6667, 0.1676], ["Ga", 0.3333, 1.0, 0.1676], ["Ga", 0.1667, 0.1667, 0.1676], ["Ga", 0.3333, 0.5, 0.1676], ["Ga", 0.5, 0.8333, 0.1676], ["Ga", 0.5, 0.3333, 0.1676], ["Ga", 0.6667, 0.6667, 0.1676], ["Ga", 0.8333, 1.0, 0.1676], ["Ga", 0.6667, 0.1667, 0.1676], ["Ga", 0.8333, 0.5, 0.1676], ["Ga", 0.0, 0.8333, 0.1676], ["Ga", 1.0, 0.3333, 0.1676], ["N", 0.0, 0.5, 0.1814], ["N", 0.1667, 0.8333, 0.1814], ["N", 0.0, 0.0, 0.1814], ["N", 0.1667, 0.3333, 0.1814], ["N", 0.3333, 0.6667, 0.1814], ["N", 0.3333, 0.1667, 0.1814], ["N", 0.5, 0.5, 0.1814], ["N", 0.6667, 0.8333, 0.1814], ["N", 0.5, 0.0, 0.1814], ["N", 0.6667, 0.3333, 0.1814], ["N", 0.8333, 0.6667, 0.1814], ["N", 0.8333, 0.1667, 0.1814], ["Ga", 0.0, 0.5, 0.2235], ["Ga", 0.1667, 0.8333, 0.2235], ["Ga", 0.0, 0.0, 0.2235], ["Ga", 0.1667, 0.3333, 0.2235], ["Ga", 0.3333, 0.6667, 0.2235], ["Ga", 0.3333, 0.1667, 0.2235], ["Ga", 0.5, 0.5, 0.2235], ["Ga", 0.6667, 0.8333, 0.2235], ["Ga", 0.5, 0.0, 0.2235], ["Ga", 0.6667, 0.3333, 0.2235], ["Ga", 0.8333, 0.6667, 0.2235], ["Ga", 0.8333, 0.1667, 0.2235], ["N", 0.1667, 0.6667, 0.2372], ["N", 0.3333, 1.0, 0.2372], ["N", 0.1667, 0.1667, 0.2372], ["N", 0.3333, 0.5, 0.2372], ["N", 0.5, 0.8333, 0.2372], ["N", 0.5, 0.3333, 0.2372], ["N", 0.6667, 0.6667, 0.2372], ["N", 0.8333, 1.0, 0.2372], ["N", 0.6667, 0.1667, 0.2372], ["N", 0.8333, 0.5, 0.2372], ["N", 0.0, 0.8333, 0.2372], ["N", 1.0, 0.3333, 0.2372], ["H", 0.3333, 1.0, 0.2592], ["H", 0.1667, 0.1667, 0.2592], ["H", 0.3333, 0.5, 0.2592], ["H", 0.5, 0.8333, 0.2592], ["H", 0.6667, 0.6667, 0.2592], ["H", 0.6667, 0.1667, 0.2592], ["H", 0.8333, 0.5, 0.2592], ["H", 0.0, 0.8333, 0.2592], ["H", 1.0, 0.3333, 0.2592], ["N", 0.5164, 0.519, 0.6473], ["Y", 0.4863, 0.3323, 0.673], ["N", 0.8237, 0.0133, 0.9088], ["O", 0.8467, 0.3122, 0.9052], ["O", 0.5757, 0.3555, 0.9227], ["O", 0.1165, 0.3835, 0.7441], ["O", 0.2195, 0.1046, 0.8526], ["O", 0.1243, 0.1937, 0.6973], ["N", 0.8734, 0.8897, 0.7005], ["O", 0.7853, 0.1611, 0.6409], ["O", 0.2245, 0.6919, 0.7405], ["N", 0.6702, 0.8023, 0.9579], ["O", 0.2068, 0.8851, 0.6923], ["Y", 0.9675, 0.2037, 0.9387], ["Y", 0.4325, 0.8998, 0.8718], ["Y", 0.8867, 0.8519, 0.9325], ["O", 0.0752, 0.8689, 0.9062], ["O", 0.0377, 0.9433, 0.8094], ["Y", 0.5324, 0.463, 0.7948], ["O", 0.9667, 0.4954, 0.7005], ["O", 0.1803, 0.3457, 0.9574], ["Y", 0.2046, 0.5925, 0.9279], ["O", 0.0064, 0.4849, 0.9577], ["O", 0.9422, 0.71, 0.8465], ["Y", 0.7308, 0.7365, 0.7449], ["Y", 0.7262, 0.2997, 0.8001], ["Y", 0.4132, 0.992, 0.6704], ["Y", 0.1447, 0.546, 0.7739], ["Y", 0.098, 0.6621, 0.6693], ["N", 0.5019, 0.5265, 0.958], ["O", 0.5265, 0.1745, 0.696], ["Y", 0.8879, 0.183, 0.871], ["B", 0.1617, 0.3802, 0.8846], ["O", 0.4999, 0.5301, 0.8379], ["B", 0.2234, 0.7474, 0.8173], ["O", 0.6718, 0.8179, 0.643], ["O", 0.0871, 0.3814, 0.8592], ["Y", 0.8626, 0.9803, 0.7982], ["O", 0.505, 0.248, 0.7919], ["Y", 0.7898, 0.3312, 0.6705], ["N", 0.2865, 0.4956, 0.894], ["Y", 0.7054, 0.6125, 0.8559], ["O", 0.0277, 0.6269, 0.904], ["B", 0.3348, 0.1324, 0.868], ["O", 0.7584, 0.4924, 0.8831], ["N", 0.9387, 0.7102, 0.6451], ["Y", 0.1848, 0.2261, 0.7441], ["Y", 0.1047, 0.0152, 0.6744], ["O", 0.0036, 0.0294, 0.9597], ["Y", 0.1741, 0.8595, 0.7433], ["O", 0.3601, 0.6334, 0.7933], ["Y", 0.273, 0.1165, 0.8044], ["Y", 0.4538, 0.6746, 0.6612], ["O", 0.7033, 0.0657, 0.7915], ["Y", 0.9202, 0.6923, 0.7979], ["O", 0.2818, 0.3225, 0.7993], ["O", 0.9228, 0.4891, 0.7815], ["O", 0.7849, 0.2873, 0.8468], ["O", 0.6616, 0.3353, 0.9653], ["B", 0.5807, 0.6634, 0.9559], ["Y", 0.7901, 0.0122, 0.6686], ["O", 0.786, 0.8005, 0.8854], ["O", 0.3121, 0.125, 0.647], ["Y", 0.4261, 0.757, 0.7228], ["Y", 0.3441, 0.0235, 0.9293], ["O", 0.5346, 0.061, 0.9055], ["B", 0.9119, 0.9782, 0.7233], ["O", 0.9434, 0.7277, 0.7484], ["O", 0.7519, 0.756, 0.7939], ["O", 0.9963, 0.4639, 0.6438], ["O", 0.7115, 0.4786, 0.6912], ["Y", 0.0829, 0.3781, 0.6993], ["N", 0.3941, 0.2168, 0.9583], ["Y", 0.4797, 0.1944, 0.7426], ["O", 0.6017, 0.8611, 0.8839], ["Y", 0.8297, 0.4797, 0.932], ["O", 0.861, 0.6705, 0.9581], ["O", 0.6078, 0.8417, 0.752], ["N", 0.9184, 0.0371, 0.7487], ["O", 0.78, 0.1244, 0.9637], ["Y", 0.626, 0.2638, 0.8834], ["B", 0.4737, 0.4949, 0.717], ["Y", 0.9516, 0.5152, 0.8607], ["O", 0.2575, 0.5915, 0.6845], ["O", 0.4373, 0.1123, 0.8551], ["B", 0.1218, 0.7723, 0.9037], ["O", 0.7248, 0.4945, 0.8182], ["B", 0.5397, 0.3002, 0.9502], ["O", 0.3472, 0.6974, 0.9598], ["Y", 0.491, 0.8749, 0.7872], ["O", 0.9777, 0.0328, 0.6424], ["N", 0.253, 0.0771, 0.7566], ["Y", 0.6186, 0.9645, 0.9365], ["Y", 0.83, 0.4941, 0.7361], ["O", 0.8387, 0.1913, 0.6992], ["O", 0.1518, 0.6173, 0.8301], ["O", 0.884, 0.0237, 0.8438], ["Y", 0.3429, 0.356, 0.9262], ["O", 0.6192, 0.2951, 0.6416], ["N", 0.4087, 0.3582, 0.7224], ["Y", 0.296, 0.4961, 0.8328], ["O", 0.0942, 0.2501, 0.8984], ["O", 0.4622, 0.971, 0.7475], ["B", 0.7367, 0.8949, 0.8911], ["O", 0.3525, 0.1803, 0.8957], ["Y", 0.7195, 0.0839, 0.7402], ["Y", 0.7471, 0.6686, 0.6696], ["O", 0.6638, 0.522, 0.7562], ["N", 0.5403, 0.6304, 0.7083], ["O", 0.7106, 0.2701, 0.7506], ["N", 0.3294, 0.8134, 0.6337], ["O", 0.1708, 0.7741, 0.7927], ["N", 0.2665, 0.8143, 0.9037], ["Y", 0.008, 0.9294, 0.8578], ["O", 0.4665, 0.992, 0.9619], ["O", 0.3545, 0.8487, 0.8268], ["O", 0.5386, 0.8947, 0.6862]]}, "definitions": "The barrier for holes is the channel's valence edge less the insulator's, and that for electrons is the insulator's conduction edge less the channel's. By our own rule, the glass's valence edge passes over one filled level for every 20 anions, which in oxides usually puts it 0.2 to 0.7 eV under the highest, and with nitrogen can put it further. Its conduction edge passes over up to as many empty levels that are spread over fewer than ten atoms.", "run_times": ["r²SCAN and HSE06 on the channel's crystal (4 atoms): 11 s on 16 vCPUs (Intel Xeon).", "melt, quench and vibrations of the glass with PET-MAD, 6 runs (104 atoms): 889 to 1,071 s each on 4 vCPUs (Intel Xeon).", "r²SCAN relaxation of the glass in the DFT code, 6 runs (104 atoms): 426 to 1,480 s each on 16 vCPUs (Intel Xeon).", "levels of the glass in the DFT code, once with HSE06 and twice with dielectric-dependent PBE0, 6 runs (104 atoms): 268 to 472 s each on 16 vCPUs (Intel Xeon).", "melt and quench of the insulator on the channel with PET-MAD, 10 runs (285 atoms): 493 to 1,374 s each on 16 vCPUs (AMD EPYC, Intel Xeon).", "r²SCAN relaxation of the stack in the DFT code, 10 runs (375 atoms): 441 to 1,314 s each on 16 vCPUs (Intel Xeon)."]}